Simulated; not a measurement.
{"formula": "PtSbS", "space_group": "P2_13", "property": "Raman spectrum", "method": {"name": "harmonic modes at Γ, from force constants by perturbation theory in r²SCAN", "program": "The DFT code, with our own scripts for the modes and their symmetries", "known_error": "In our tests on 8 metals, half of 23 measured Raman lines were met within 2.1%, but three were 13 to 15% off."}, "notes": ["Only a few kinds of bond are examined in naming a mode's motion, so it may also stretch others.", "The lines' areas aren't calculated.", "The k-points can move a metal's low modes far: in our tests a denser mesh raised one by half in one metal, and made a large imaginary one real in another.", "The values leave out spin–orbit coupling."], "caution": "Some of these results are doubtful; see the notes after them.", "structure": {"cell": {"a": 6.244}, "sites": [["Pt", "4a", 0.2572, 0.2572, 0.2572], ["Sb", "4a", 0.6285, 0.6285, 0.6285], ["S", "4a", 0.8619, 0.8619, 0.8619]], "relaxed_in": "r²SCAN", "starting_structure": "a calculated one from the Materials Project"}, "values": {"lines_allowed_by_symmetry": 14, "strongest_line_cm-1": null, "strongest_line_percent_of_area": null, "strongest_line_efficiency_1e-9_per_cm_per_sr": null, "total_efficiency_1e-9_per_cm_per_sr": null, "lines": [{"frequency_cm-1": 77, "symmetry": "T", "kinetic_energy_and_motion": "Pt 64%, Sb 30%"}, {"frequency_cm-1": 77, "symmetry": "A", "kinetic_energy_and_motion": "Sb 48%, Pt 47%"}, {"frequency_cm-1": 80, "symmetry": "E", "kinetic_energy_and_motion": "Pt 76%, Sb 23%"}, {"frequency_cm-1": 97, "symmetry": "T", "kinetic_energy_and_motion": "Pt 74%, Sb 22%"}, {"frequency_cm-1": 135, "symmetry": "A", "kinetic_energy_and_motion": "Pt 53%, Sb 44%"}, {"frequency_cm-1": 135, "symmetry": "T", "kinetic_energy_and_motion": "Pt 54%, Sb 40%"}, {"frequency_cm-1": 173, "symmetry": "E", "kinetic_energy_and_motion": "Sb 73%, Pt 21%"}, {"frequency_cm-1": 177, "symmetry": "T", "kinetic_energy_and_motion": "Sb 73%, Pt 20%"}, {"frequency_cm-1": 182, "symmetry": "T", "kinetic_energy_and_motion": "Sb 47%, Pt 29%, S 24%"}, {"frequency_cm-1": 209, "symmetry": "E", "kinetic_energy_and_motion": "S 93%; stretches Pt–S"}, {"frequency_cm-1": 209, "symmetry": "T", "kinetic_energy_and_motion": "S 64%, Sb 34%; stretches Pt–S"}, {"frequency_cm-1": 248, "symmetry": "T", "kinetic_energy_and_motion": "S 91%; stretches Pt–S"}, {"frequency_cm-1": 274, "symmetry": "A", "kinetic_energy_and_motion": "S 91%; stretches Sb–S"}, {"frequency_cm-1": 278, "symmetry": "T", "kinetic_energy_and_motion": "S 88%; stretches Sb–S"}], "optical_modes_by_where_symmetry_allows_them": {"Raman": "3A + 3E", "Raman and infrared": "8T"}}, "ground_state": {"method": "r²SCAN", "program": "dft", "energy_above_hull_meV_per_atom": 29, "magnetic_order": "none"}, "notes_on_the_results": {"notes": ["In r²SCAN the crystal has no gap, so any laser would be in resonance.", "A separate calculation of its harmonic spectrum, by frozen waves, found no imaginary mode at its own wavevectors."]}, "run_times": {"this_property": ["r²SCAN DFPT Γ-point phonons with their ground state (12 atoms, 432 k-points): 26 min on 16 vCPUs (Intel Xeon)."]}}